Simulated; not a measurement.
{"formula": "Pt4Cu3", "space_group": "C2/m", "property": "optical response and colour of a metal", "method": {"name": "r²SCAN", "program": "dft", "known_error": "In our tests on 21 metals, its reflectance near 633 nm missed the measured one by 4 percentage points in the median, but by 19 to 28 in copper, TiN and AuAl₂, and in an earlier test by 38 in VN."}, "notes": ["The spectrum is that of independent particles, without local fields or spin–orbit coupling. The free electrons' damping isn't calculated, but taken as 0.1 eV. The transitions between bands are smeared by 0.1 eV, and their lifetimes, which would smooth peaks and dips, are left out.", "A reflectance is a flat surface's at normal incidence, and the colour is that of its mirror reflection in daylight. They and ε are means over polarisations. The film is free-standing and has that mean ε, and the sunlight is AM1.5G. The sphere is far smaller than the wavelength, and a value for a range is a mean over photon energy.", "r²SCAN puts the filled d bands of Cu too high, so any transitions from them begin too low, in a true metal by some tenths of an eV.", "The lowest plasmon is taken as the first energy at which ε₁ rises through zero with an ε₂ under 2, or under 5 if that zero is sharp."], "caution": "The crystal's structure or ground state is in some doubt; see the notes after the results.", "structure": {"cell": {"a": 8.509, "b": 3.843, "c": 5.958, "beta": 98.01}, "sites": [["Pt", "4i", 0.144, 0, 0.4221], ["Pt", "4i", 0.4294, 0, 0.2653], ["Cu", "2a", 0, 0, 0], ["Cu", "4i", 0.2814, 0, 0.8605]], "relaxed_in": "r²SCAN", "starting_structure": "a calculated one from the Alexandria database"}, "values": {"unscreened_plasma_energy_of_free_electrons_eV": 4.47, "least_unscreened_plasma_energy_over_polarisations_eV": 3.83, "polarisation_of_plasmon_and_onset": "in the direction in which the crystal conducts best", "lowest_plasmon_eV": null, "interband_onset_eV": null, "reflectance_percent": {"450 nm": 64, "550 nm": 68, "633 nm": 71, "650 nm": 72}, "permittivity_at_633_nm": {"ε1": -17, "ε2": 23}, "interband_ε2": {"0.5 eV": 118, "0.75 eV": 94, "1 eV": 76, "1.25 eV": 51, "1.5 eV": 37, "2 eV": 22, "3 eV": 11, "5 eV": 5.1}, "plasmonic_quality_−ε1/ε2_at_633_nm": 0.73, "colour_CIELAB": {"L*": 86, "a*": 1, "b*": 4, "C*": 4}, "sunlight_absorbed_by_an_opaque_piece_percent": 28, "daylight_through_a_10_nm_film_percent": 20, "width_of_hyperbolic_range_eV": 0.0, "absorption_of_a_small_sphere_in_water_um2_per_um3": {"400 to 700 nm": 15, "700 to 1350 nm": 2.8}, "mean_interband_ε2_from_800_to_2500_nm": 73}, "ground_state": {"method": "r²SCAN", "program": "dft", "energy_above_hull_meV_per_atom": 45, "magnetic_order": "none"}, "notes_on_the_results": {"notes": ["The free electrons' plasma energy is 4.47 eV (5.0 nearly perpendicular to the ab plane, 4.5 along b and 3.8 at 8° from a). The plasmon is given for light polarised in the direction in which the crystal conducts best. That polarisation's ε₁ first rises through zero at 5.76 eV, but with an ε₂ of 4.5 that is too damped to count as a plasmon. With such a loss a zero counts only if its width is under a fifth of its energy, and this one's width is 2.65 eV. That polarisation has no plasmon up to 24 eV.", "Up to 8 eV, the mean ε₂ of the transitions between bands has a local peak of 5.3 at 6.5 eV. For light polarised in the direction in which the crystal conducts best, the ε₂ of the transitions between bands is already over 1 at 0.3 eV, the lowest energy that is looked at, so no onset is given.", "At 633 nm, depending on the polarisation, the reflectance runs from 67 to 74%, a contrast of 7 points.", "The absorption of a small sphere of it in water has no strong, clear peak between 0.5 and 5 eV, but rises to 95 μm² per μm³ by 5 eV. The sphere's plasmon needs ε₁ near −3.5 and a small ε₂.", "From 7.14 eV to 7.85 eV, ε₁ is negative for one polarisation and positive for another, and that is the widest of several such stretches. But to count as hyperbolic it has to be larger in size than ε₂ in both, and no such range is 0.05 eV wide. Within that stretch it comes nearest at 7.51 eV, where ε is −0.30 + 4.0i at 23° from a and 0.30 + 4.0i along b.", "The remaining notes are on the crystal's structure and ground state.", "Another structure of this formula, one from Alexandria in space group R3, lies 7 meV per atom below the crystal."]}, "run_times": {"this_property": ["r²SCAN single point with independent-particle optics (7 atoms, 756 k-points, 378-point k-mesh for the optics, 117 bands, k·p interpolation between the k-points): 2.4 min on 4 vCPUs (AMD EPYC)."]}}